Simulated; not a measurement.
{"formula": "Sr5Ti2N6", "space_group": "C2/c", "property": "point defect", "of": {"defect": "Li on Sr's site", "site": ["Sr", "8f", 0.0402, 0.2371, 0.0012]}, "method": {"name": "r²SCAN supercell at one k-point, searched from several starting structures in PBEsol, corrected for its size, and set against HSE06's band edges", "program": "VASP 6.6.1, with our DFT code for the band edges and the permittivity, and pydefect 0.10.1 for the correction", "known_error": "Twenty-four acceptors' levels were 0.26 eV from measured ones on average, and mostly too deep, and localised holes were up to 0.8 eV too deep; formation energies were 0.5 eV off for Schottky and Frenkel pairs, nearly all in halides, and a like calculation of neutral oxygen vacancies was 0.8 eV off."}, "notes": ["N₂ is taken as no richer than at 1000 K and 1 bar, and all else is at 0 K.", "The remaining notes are on the crystal's structure and ground state.", "The gap in r²SCAN is typically 20 to 30% too narrow, by our tests."], "caution": "Some of these results are doubtful; see the notes after them.", "values": {"host_band_gap_eV": 2.59, "stable_charges": [0, -1], "further_charges_may_be_stable": true, "transition_levels": [{"charges": "0/-1", "above_valence_band_eV": 0.45, "below_conduction_band_eV": 2.14, "kind": "hole localised at the defect"}], "formation_energy_with_fermi_level_at_valence_band_top_eV": {"0": 2.52, "-1": 2.97}, "formation_energy_with_fermi_level_in_mid_gap_eV": 1.68, "growth_for_these_energies": {"favours_the_defect": "most", "chemical_potentials_from_elements_at_0_K_eV": {"Li": -0.41, "Sr": -0.6}, "in_equilibrium_with": ["the phases into which the crystal would decompose, in its place", "N₂ gas at 1000 K and 1 bar", "solid Sr₄TiN₄ from the Materials Project", "solid SrTiN₂ from the Materials Project", "solid Li₅TiN₃ from the Materials Project"]}, "unpaired_electrons": {"0": 1, "-1": 0}}, "structure": {"cell": {"a": 10.581, "b": 6.826, "c": 13.593, "beta": 101.83}, "sites": [["Sr", "4e", 0, 0.1426, 0.25], ["Sr", "8f", 0.0402, 0.2371, 0.0012], ["Sr", "8f", 0.1559, 0.3812, 0.7213], ["Ti", "8f", 0.224, 0.3905, 0.4285], ["N", "8f", 0.0555, 0.4847, 0.3761], ["N", "8f", 0.1479, 0.0261, 0.6444], ["N", "8f", 0.2121, 0.1044, 0.4266]], "relaxed_in": "r²SCAN", "starting_structure": "a calculated one from the Materials Project"}, "ground_state": {"method": "r²SCAN", "program": "our DFT code", "energy_above_hull_meV_per_atom": 35, "magnetic_order": "none"}, "notes_on_the_results": {"notes": ["Charges from +1 to −1 were calculated, in a supercell of 78 atoms whose images lie 10.6 Å apart. There, at one mean-value k-point, away from Γ, VASP relaxed eleven defect structures with PBEsol, and then, with r²SCAN, the best at each charge that the defect held. A relaxation stops, often at its first step in the second functional, once it is predicted to gain under 4 meV more in the first or 8 meV in the second, and that gain is counted. One that runs out of steps may have up to 50 meV left. The size correction (after Kumagai and Oba) uses a static permittivity of 15.0 to 19.2 by axis. Of three sites it is on the one that is lowest at a charge of −1, by 0.07 and 0.30 eV in PBEsol. Its other charges were started only there, and on another site its levels may differ.", "Aligned by the mean electrostatic potential, HSE06's valence-band top lies 0.44 eV below r²SCAN's, and its conduction-band bottom 0.11 eV above r²SCAN's, whose gap is 2.04 eV with the supercell's settings. Unless it is said below, a deep level stays put while those edges move, so its depth changes by that edge's shift.", "At the level (0/−1) the hole is localised on and around one N (one with 3 Sr and 2 Ti neighbours). Its energy is taken from the orbital that it empties, in the distorted cell with that orbital filled, since r²SCAN would spread it out, and moves with the valence-band top from r²SCAN to HSE06. In our tests holes that spread this far over their neighbours came out 0.2 to 0.3 eV too deep in a cell of the usual size. It isn't known whether the defect can turn positive, since no starting structure put a second hole into the first one's distortion.", "At a charge of −1, it has 2 N at 2.05 to 2.14 Å, where Sr had 4 N at 2.58 to 2.89 Å (of which 2 N are now 3.37 to 3.49 Å away), and lies 0.8 Å off the site. At a charge of 0 the defect has the localised hole. 23% of its orbital is on one N, with 33% in all on three more N nearby. The first N's 2 bonds to Ti, of 1.93 to 1.96 Å, hardly change, and its 3 bonds to Sr, of 2.63 to 3.08 Å, lengthen by between 0.01 and 0.11 Å.", "These energies put the crystal 20 meV per atom above its competing phases of other formulas, which is within the functional's error, so it is taken as level with them, which narrows the chemical potentials' range or fixes them.", "The following capture's numbers are only for information, and aren't settled, since the carrier is loosely trapped, and in GaN such a one's emission came out 0.8 eV too low. At a charge of 0 the defect can capture an electron from the conduction-band bottom, which frees 2.14 eV. The atoms then move, by 1.6 amu^½ Å in mass-weighted distance, and give 0.31 eV to phonons, so the emission peaks at 1.83 eV. Of that relaxation, 0.19 eV is the correction for the cell's size, mostly for the ions' polarisation beyond it. The motion and its forces are only those within the cell. By the forces that set off that motion, the phonons' mean energy is 54 meV, and so the Huang–Rhys factor is 5.7. That makes the band 0.30 eV wide at half its height in the cold, and 0.34 eV at 300 K. The two states' parabolas cross 2.7 eV up, which is the classical barrier to capture without light. Any error in HSE06's gap passes into these energies.", "With the Fermi level at the valence-band top, the formation energy is 3.63 eV at a charge of +1. By these runs that charge is never stable, and in a larger cell the defect may not keep it.", "Only the nearest neighbours are listed, so longer bonds may be left out. HSE06 often makes so wide a gap too narrow, by a few tenths of an eV or, in the widest, by over 2 eV, so levels may lie further from one edge or both than is given, and one just inside the true gap may be missed. The edges' error also passes into the formation energies of charged states, and of those with a shallow or localised carrier.", "The remaining notes are on the crystal's structure and ground state.", "The crystal lies 35 meV per atom above another structure of this formula, one built by analogy with a form of Ba₅Ti₂N₆, in space group P-1."]}, "run_times": {"this_property": ["Our DFT code, r²SCAN single point (26 atoms, 24 k-points): 22 s on 4 vCPUs (Intel Xeon).", "Our DFT code, HSE06 single point with band energies (26 atoms, 30 k-points, bands at 1 k-point): 3.3 min on 32 vCPUs (Intel Xeon).", "Our DFT code, r²SCAN single point with band energies (26 atoms, 42 k-points, bands at 4 k-points): 16 s on 16 vCPUs (Intel Xeon).", "Our DFT code, r²SCAN DFPT Γ-point phonons, permittivity and Born charges with their ground state (26 atoms, 32 k-points, further k-points of its own for the field's response): 3.8 min on 16 vCPUs (Intel Xeon).", "pydefect, finite-size charge corrections, 21 runs: 1 to 6 s each on 4 vCPUs, summing to 58 s.", "Its runs, timed or not, include those on the perfect crystal, and any on an element, but not those behind its hull of competing phases."]}}